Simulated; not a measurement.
{"formula": "Zn2Ga3", "space_group": "P-3m1", "property": "optical response and colour of a metal", "method": {"name": "r²SCAN", "program": "dft", "known_error": "In our tests on 21 metals, its reflectance near 633 nm missed the measured one by 4 percentage points in the median, but by 19 to 28 in copper, TiN and AuAl₂, and in an earlier test by 38 in VN."}, "notes": ["The spectrum is that of independent particles, without local fields or spin–orbit coupling. The free electrons' damping isn't calculated, but taken as 0.1 eV. The transitions between bands are smeared by 0.1 eV, and their lifetimes, which would smooth peaks and dips, are left out.", "A reflectance is a flat surface's at normal incidence, and the colour is that of its mirror reflection in daylight. They and ε are means over polarisations. The film is free-standing and has that mean ε, and the sunlight is AM1.5G. The sphere is far smaller than the wavelength, and a value for a range is a mean over photon energy. The dip is the lowest clear local minimum from 390 to 750 nm, and its place is only rough.", "The lowest plasmon is taken as the first energy at which ε₁ rises through zero with an ε₂ under 2, or under 5 if that zero is sharp. The strongest peak of energy loss can lie far higher. Over 8 eV ε₁ often grazes zero, so the plasmon can be many eV wide, and another zero could have counted. Its energy hasn't been tested against measurement."], "values": {"unscreened_plasma_energy_of_free_electrons_eV": 9.85, "least_unscreened_plasma_energy_over_polarisations_eV": 9.03, "polarisation_of_plasmon_and_onset": "along c", "lowest_plasmon_eV": 13.11, "interband_onset_eV": null, "reflectance_percent": {"450 nm": 84, "550 nm": 86, "633 nm": 87, "650 nm": 87}, "permittivity_at_633_nm": {"ε1": -40, "ε2": 22}, "dip_in_reflectance": {"wavelength_nm": 720, "reflectance_percent": 83}, "interband_ε2": {"0.5 eV": 121, "0.75 eV": 72, "1 eV": 54, "1.25 eV": 35, "1.5 eV": 23, "2 eV": 19, "3 eV": 7.7, "5 eV": 1.9}, "plasmonic_quality_−ε1/ε2_at_633_nm": 1.8, "colour_CIELAB": {"L*": 94, "a*": 1, "b*": 1, "C*": 1}, "sunlight_absorbed_by_an_opaque_piece_percent": 13, "daylight_through_a_10_nm_film_percent": 13, "width_of_hyperbolic_range_eV": 0.0, "absorption_of_a_small_sphere_in_water_um2_per_um3": {"400 to 700 nm": 5.4, "700 to 1350 nm": 1.3}, "mean_interband_ε2_from_800_to_2500_nm": 56}, "structure": {"cell": {"a": 4.131, "c": 6.014}, "sites": [["Zn", "2d", "1/3", "2/3", 0.1885], ["Ga", "1a", 0, 0, 0], ["Ga", "2d", "1/3", "2/3", 0.6307]], "relaxed_in": "r²SCAN", "starting_structure": "a calculated one from the Alexandria database"}, "ground_state": {"method": "r²SCAN", "program": "dft", "energy_above_hull_meV_per_atom": 120, "magnetic_order": "none"}, "notes_on_the_results": {"notes": ["The free electrons' plasma energy is 9.85 eV (9.0 across c and 11.3 along c). The plasmon is given for light polarised along c, where the crystal conducts best. With the transitions between bands, the lowest plasmon lies at 13.11 eV, where that polarisation's ε₁ rises through zero and ε₂, with the free electrons' part, is 0.34.", "For light polarised along c, the ε₂ of the transitions between bands is already over 1 at 0.3 eV, the lowest energy that is looked at, so no onset is given. A clear window, in which it stays under 1 just above the plasmon, is looked for only where the plasmon lies under 5 eV.", "At 633 nm, by axis, ε is −37 + 28i across c and −44 + 8.7i along c. Depending on the polarisation, it reflects 83% across c and 95% along c, a contrast of 11 points by the unrounded values.", "Between 0.5 and 5 eV, a small sphere of it in water absorbs with its most prominent peak at 3.19 eV, where its cross-section for each volume is 14 μm² per μm³ and ε is −12 + 12i for the polarisation that absorbs most. By 5 eV that cross-section has risen further, to 65. The sphere's plasmon needs ε₁ near −3.5 and a small ε₂.", "The remaining notes are on the crystal's structure and ground state.", "Another structure of this formula, one from Alexandria in space group C2/m, lies 19 meV per atom below the crystal."]}, "run_times": {"this_property": ["r²SCAN single point with independent-particle optics (5 atoms, 756 k-points, 61 bands, k·p interpolation between the k-points): 58 s on 4 vCPUs (Intel Xeon)."]}}